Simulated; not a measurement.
{"formula": "BaSnO3", "space_group": "Pnma", "property": "band gap", "method": {"name": "HSE06, without phonons or spin–orbit coupling, but for the values that name the coupling", "program": "dft", "known_error": "In our tests on crystals other than halides to which it gave 4 to 6 eV, HSE06 missed 14 measured band gaps by 0.4 eV on average, nearly always too narrow, and 28 edges of absorption by as much, either way."}, "notes": ["HSE06's band edges were sought on its k-mesh, at points where the ground state's bands lie at or near their edges, and where its own levels pointed to a narrower gap. So a place that symmetry doesn't fix is usually taken from those bands, and is only rough.", "The change that spin–orbit coupling makes to the gap is from HSE06 made self-consistent with it.", "Coordinates of k are in the reciprocal axes of the conventional cell."], "structure": {"cell": {"a": 13.733, "b": 4.203, "c": 6.334}, "sites": [["Ba", "4c", 0.1388, 0.25, 0.0874], ["Sn", "4c", 0.4144, 0.25, 0.0698], ["O", "4c", 0.057, 0.25, 0.5278], ["O", "4c", 0.3081, 0.25, 0.869], ["O", "4c", 0.4193, 0.25, 0.3737]], "relaxed_in": "r²SCAN", "starting_structure": "a calculated one from the Alexandria database"}, "values": {"band_gap_eV": 4.01, "gap_type": "indirect", "valence_top_at": "near k = (0, 0.48, 0)", "conduction_bottom_at": "Γ", "least_direct_gap_eV": 4.12, "least_direct_gap_at": "Γ", "band_gap_with_spin_orbit_eV": 4.0, "least_direct_gap_with_spin_orbit_eV": 4.12}, "measured": ["Measured on BaSnO3 (cubic perovskite, Pm-3m): band gap 2.99 eV (single crystal, 298 K, indirect, melt-grown, undoped, optical absorption).", "Measured on BaSnO3 (perovskite, Pm-3m): band gap 3.1 eV.", "Measured on BaSnO3 (cubic perovskite, Pm-3m): smallest direct gap 3.5 eV (approximate).", "Measured on BaSnO3 (cubic perovskite, Pm-3m): smallest direct gap 3.57 eV (single crystal, 300 K, STEM-EELS).", "Measured on BaSnO3 (cubic perovskite, Pm-3m): smallest direct gap 3.1 eV (single crystal, optical transmission)."], "ground_state": {"method": "r²SCAN", "program": "dft", "energy_above_hull_meV_per_atom": 174, "band_gap_eV": 2.92, "band_gap_with_spin_orbit_eV": 2.91, "magnetic_order": "none"}, "notes_on_the_results": {"notes": ["The remaining notes are on the crystal's structure and ground state.", "The crystal lies 174 meV per atom above another structure of this formula, a measured one (COD 1538370) in space group Pm-3m."]}, "run_times": {"this_property": ["HSE06 single point with band energies, 2 runs (20 atoms): 13 s (12 k-points, bands at 1 k-point) and 19 s (24 k-points, bands at 5 k-points) on 16 vCPUs (AMD EPYC).", "HSE06+SOC single point with band energies (20 atoms, 12 k-points, bands at 1 k-point): 39 s on 32 vCPUs (AMD EPYC).", "Together these used 29 vCPU-minutes."]}}